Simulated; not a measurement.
{"material": "amorphous Ge₃₀As₁₃S₃₁Se₂₆", "family": "selector and phase-change alloys", "design": {"base": "Se", "second": "As", "second_percent": 13, "third": "Ge", "third_percent": 30, "fourth": "S", "fourth_percent": 31}, "nominal_atomic_percent": {"As": 13.0, "Ge": 30.0, "S": 31.0, "Se": 26.0}, "method": "One cell of this glass, which learned potentials quenched from the melt and DFT then relaxed. One cell's values scatter about the glass's. The melts were cooled under a load, which was chosen to bring six trial glasses near their measured densities. So fast a quench leaves more disorder than a real glass has, and the composition may really crystallise or unmix. VASP then calculated the cells in r²SCAN+rVV10 at one k-point, without spin. A cell counts as relaxed if no force is over 0.15 eV/Å. A learned potential proposes how the ions follow a strain or a field, and directions in which it slides are pinned. That can leave one cell's modulus a fifth too high. The moduli are Voigt's averages, an upper bound. Neighbours are counted within 0.4 Å of the sum of their covalent radii but not across four-membered rings, and their means are over the atoms. The mean bond length averages each kind of bond's median. The formation energy is from the elements' crystals and molecules, whose runs had their own cutoff and k-meshes, with no correction. The electrons' responses are plain r²SCAN's. The spectrum is of independent electrons on a finer mesh, with the empty bands raised by HSE06's shift. Tauc's line is fitted where α is 100,000 to 400,000 per cm. The index is at 1550 nm, from that spectrum alone. The index leaves out the defects' absorption, below the Tauc gap or under 0.25 eV in r²SCAN. A nearly gapless cell's index can be a fifth from the others'.", "check_against_measurements": {"summary": "Against measurements on chalcogenide films and glasses, this method's mean error, and its root-mean-square error in a change, were: density 3% low and 4% (32 cases, and 1 with no value); Young's modulus 14% low and 20% (32 cases); index 7% high and 11% (18 cases); dielectric constant κ 4% high and 24% (8 cases, and 2 with no value); Tauc gap 22% low and 29% (27 cases). Over amorphous materials of all sorts, they were 1% high and 2% for 50 bond lengths, and 1% high and 13% for 53 coordination numbers. Between like materials the Tauc gap did no better than predicting no change. There were too few cases to judge dielectric constant κ. No formation energy or thermal conductivity was compared.", "properties": {"density": {"bar": "met", "least_change_taken_as_resolved": "10%"}, "Young's modulus": {"bar": "missed, with an error in a change of 20%, against a bar of 13% and 44% for predicting no change", "least_change_taken_as_resolved": "22%"}, "refractive index": {"bar": "missed, with an error in a change of 11%, against a bar of 3.5% and 22% for predicting no change", "least_change_taken_as_resolved": "13%"}, "mean bond length": {"bar": "missed, with an error in a change of 2.7% among films, against a bar of 2% and 22% for predicting no change", "least_change_taken_as_resolved": "4%"}, "mean coordination number": {"bar": "missed, with an error in a change of 13% (15% among films), against a bar of 10% and 69% for predicting no change", "least_change_taken_as_resolved": "17%"}}, "failed": {"Tauc gap, between like materials": "an error in a change of 29%, against a bar of 9% and 24% for predicting no change"}}, "atoms_in_the_cell": {"As": 14, "Ge": 30, "S": 31, "Se": 26}, "density_g_per_cm3": 3.743, "youngs_modulus_gpa": 21.17, "mean_coordination": 2.713, "mean_bond_length_angstrom": 2.335, "formation_energy_ev_per_atom": -0.178, "static_dielectric_constant": 9.242, "refractive_index": 2.587, "tauc_gap_ev": 1.513, "bulk_modulus_gpa": 14.535, "shear_modulus_gpa": 8.419, "electronic_dielectric_constant": 6.55, "hse06_gap_between_levels_at_gamma_ev": 0.939, "failures": [], "structure_from_the_learned_potential": {"cubic_cell_side_angstrom": 14.012, "positions_angstrom": {"As": [[5.274, 10.55, 4.923], [7.716, 13.229, 13.463], [13.68, 7.619, 3.423], [5.75, 10.968, 11.223], [3.668, 12.434, 6.08], [7.676, 6.123, 6.828], [7.279, 11.011, 3.525], [6.77, 13.234, 11.18], [6.779, 4.764, 8.802], [2.585, 12.75, 3.853], [0.922, 9.313, 2.062], [6.495, 9.299, 6.633], [6.595, 11.347, 8.006], [7.782, 10.352, 9.934]], "Ge": [[12.359, 12.294, 10.929], [9.088, 4.068, 6.518], [12.725, 0.154, 7.976], [0.102, 0.422, 1.955], [1.097, 13.602, 12.629], [5.493, 8.092, 12.494], [1.089, 2.495, 4.111], [8.563, 6.976, 1.552], [3.369, 1.814, 7.012], [8.84, 3.723, 2.94], [11.84, 9.242, 3.373], [12.194, 10.899, 6.563], [4.193, 1.472, 13.089], [10.38, 3.873, 13.83], [12.447, 2.724, 6.468], [3.817, 5.914, 6.916], [3.644, 8.744, 4.443], [5.795, 13.248, 0.996], [10.472, 3.427, 9.616], [3.746, 4.987, 13.577], [13.016, 8.852, 9.172], [1.06, 10.746, 4.035], [6.51, 10.215, 1.31], [2.142, 7.038, 9.126], [6.695, 3.525, 0.359], [8.972, 9.273, 6.125], [11.809, 0.572, 13.521], [1.683, 7.498, 12.703], [11.163, 6.357, 11.358], [12.228, 8.271, 0.053]], "S": [[13.842, 8.805, 12.616], [7.657, 2.2, 1.84], [12.569, 8.768, 6.929], [4.33, 7.305, 8.589], [10.407, 7.923, 12.745], [8.718, 12.347, 10.432], [4.632, 11.361, 0.916], [12.706, 11.232, 4.327], [11.43, 12.479, 12.93], [3.317, 8.968, 12.579], [13.739, 1.395, 12.681], [13.275, 3.676, 4.657], [4.864, 0.306, 5.972], [5.131, 5.842, 12.102], [7.791, 5.603, 3.297], [4.95, 4.437, 1.366], [11.585, 10.041, 1.29], [4.305, 0.873, 1.214], [9.422, 5.328, 10.39], [10.07, 1.859, 12.864], [3.071, 8.778, 2.3], [10.86, 3.834, 1.985], [14.007, 2.013, 7.906], [11.594, 0.089, 9.866], [11.238, 4.462, 7.305], [2.97, 3.078, 5.009], [0.554, 12.141, 11.035], [9.102, 2.597, 4.848], [1.629, 5.736, 7.354], [9.819, 8.568, 4.11], [12.484, 6.736, 9.596]], "Se": [[11.392, 10.286, 10.135], [1.328, 9.268, 9.379], [4.41, 6.525, 4.719], [13.943, 12.168, 7.588], [9.353, 7.543, 7.763], [1.064, 12.606, 0.772], [3.311, 13.771, 11.708], [0.554, 0.077, 4.397], [1.864, 6.048, 0.543], [11.772, 0.368, 1.879], [8.3, 5.166, 13.573], [11.217, 0.708, 6.238], [6.366, 2.216, 12.428], [6.119, 7.872, 1.186], [12.659, 6.512, 1.583], [2.693, 3.141, 12.524], [6.999, 13.296, 3.094], [1.833, 9.358, 5.83], [1.102, 2.567, 1.751], [4.479, 11.132, 9.138], [9.894, 11.442, 6.699], [8.222, 2.764, 8.414], [5.197, 3.907, 7.078], [1.568, 5.813, 11.018], [12.299, 4.725, 12.659], [8.109, 10.849, 13.68]]}}, "structure_relaxed_by_dft": {"cubic_cell_side_angstrom": 14.067, "positions_angstrom": {"As": [[5.336, 10.542, 4.909], [7.664, 13.283, 13.452], [13.876, 7.755, 3.404], [5.693, 10.972, 11.222], [3.016, 12.976, 6.731], [7.762, 6.186, 6.894], [7.276, 10.806, 3.384], [6.793, 13.217, 11.126], [6.735, 5.619, 8.979], [2.533, 12.975, 4.317], [1.091, 9.519, 2.134], [6.615, 9.199, 6.539], [6.741, 11.208, 8.023], [7.764, 10.195, 10.057]], "Ge": [[12.321, 12.398, 10.893], [9.105, 4.018, 6.758], [12.715, 0.186, 7.903], [0.113, 0.581, 1.868], [1.046, 13.695, 12.621], [5.504, 8.026, 12.346], [1.249, 2.458, 4.15], [8.555, 6.883, 1.467], [3.333, 1.431, 7.25], [8.781, 3.758, 3.023], [11.963, 9.26, 3.362], [12.218, 10.922, 6.572], [4.162, 1.424, 13.127], [10.389, 3.948, 13.903], [12.585, 2.822, 6.462], [3.756, 5.919, 7.171], [3.773, 8.675, 4.518], [5.771, 13.191, 0.961], [10.732, 3.541, 9.576], [3.789, 4.975, 13.559], [12.981, 8.933, 9.241], [1.186, 10.843, 4.214], [6.478, 10.164, 1.156], [1.993, 7.228, 9.138], [6.728, 3.421, 0.324], [9.093, 9.268, 6.1], [11.843, 0.678, 13.453], [1.703, 7.507, 12.728], [11.168, 6.382, 11.388], [12.332, 8.287, 0.058]], "S": [[13.989, 8.925, 12.771], [7.723, 2.163, 1.841], [12.632, 8.804, 6.977], [4.145, 7.587, 8.654], [10.501, 7.985, 12.82], [8.725, 12.229, 10.433], [4.601, 11.31, 0.755], [12.82, 11.227, 4.355], [11.41, 12.632, 12.913], [3.354, 8.956, 12.514], [13.784, 1.458, 12.597], [13.556, 3.753, 4.7], [4.975, 14.03, 6.54], [5.129, 5.777, 12.014], [7.644, 5.621, 3.217], [4.981, 4.382, 1.292], [11.681, 10.067, 1.283], [4.3, 0.792, 1.196], [9.461, 5.418, 10.351], [10.096, 1.958, 12.857], [3.149, 8.734, 2.354], [10.792, 4.042, 2.02], [14.037, 1.998, 7.971], [11.494, 0.067, 9.761], [11.378, 4.561, 7.216], [3.176, 2.598, 5.07], [0.467, 12.234, 11.039], [9.077, 2.648, 4.914], [1.45, 5.91, 7.429], [9.988, 8.498, 4.09], [12.572, 6.801, 9.668]], "Se": [[11.34, 10.351, 10.2], [1.193, 9.444, 9.461], [4.417, 6.434, 4.921], [13.903, 12.21, 7.627], [9.525, 7.614, 7.769], [1.078, 12.791, 0.75], [3.255, 13.817, 11.691], [0.372, 0.134, 4.265], [1.961, 6.077, 0.525], [11.835, 0.597, 1.747], [8.27, 5.1, 13.504], [11.365, 0.802, 6.073], [6.352, 2.101, 12.446], [6.13, 7.822, 0.969], [12.911, 6.555, 1.56], [2.698, 3.127, 12.536], [6.939, 13.141, 3.068], [1.896, 9.292, 5.866], [1.206, 2.667, 1.749], [4.553, 11.081, 9.079], [9.942, 11.492, 6.617], [8.792, 2.434, 8.478], [5.239, 4.158, 7.842], [1.514, 5.89, 11.029], [12.334, 4.82, 12.826], [8.146, 10.889, 13.687]]}}, "run_times": ["melt and quench on a learned NEP in LAMMPS, and an anneal on PET-MAD-S 1.6, 6 runs (96 to 101 atoms): 1,089 to 2,146 s each on 4 vCPUs (AMD EPYC).", "r²SCAN+rVV10 relaxation in VASP, 6 runs (96 to 101 atoms): 768 to 3,635 s each on 16 vCPUs (AMD EPYC).", "r²SCAN response to a field in VASP, 3 runs (96 to 101 atoms): 3,006 to 3,530 s each on 16 vCPUs (AMD EPYC).", "r²SCAN+rVV10 force constants in VASP, 3 runs (96 to 101 atoms): 394 to 723 s each on 16 vCPUs (Intel Xeon).", "r²SCAN+rVV10 elastic constants in VASP, 6 runs (96 to 101 atoms): 779 to 9,885 s each on 16 vCPUs (AMD EPYC, Intel Xeon).", "HSE06 levels in VASP, 4 runs (96 to 101 atoms): 142 to 211 s each on 16 vCPUs (AMD EPYC).", "r²SCAN optical spectrum in VASP, 4 runs (96 to 101 atoms): 497 to 697 s each on 16 vCPUs (AMD EPYC, Intel Xeon).", "r²SCAN response to a field in VASP, with no result: 94 s on 16 vCPUs (AMD EPYC)."]}